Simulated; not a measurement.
{"formula": "Sc3CrFe8", "space_group": "R3m", "property": "magnetocrystalline anisotropy and orbital moments", "method": {"name": "r²SCAN with spin–orbit coupling, in the projected form, by second variation, summed by tetrahedra, without the spins' canting", "program": "dft", "known_error": "On 20 ferromagnetic metals in our tests, given their measured structures and orders, it had the measured easy direction for 16 and the anisotropy constant within a factor of two for 10, but another order can reverse its sign. r²SCAN has no unique form for spins that can tilt. On 60 random magnets with small cells, in the DFT code but with smearing, older PAW data and coarser k-meshes, the spin–orbit part in its multicollinear form, which we trust less, differed from the projected form's by a median of 21%, and had the other sign for 6."}, "notes": ["The anisotropy field is 2K/M, the magnetic hardness is √(K/μ₀M²), and the bound on the energy product is for a coercivity as large as that field.", "The anisotropy is for 0 K, and includes the dipolar energy. We haven't tested the orbital moments against measurements.", "The remaining notes are on the crystal's structure and ground state.", "r²SCAN puts the magnetic metals Cr, Fe and Co too low in energy beside many of their compounds, so one that has been made can seem unstable, most of all where that element is among its competing phases.", "r²SCAN can give a metal moments that are too large, or that the real one lacks, and can choose the wrong order."], "values": {"anisotropy_constant_MJ_per_m3": 0.36, "anisotropy_energy_meV_per_magnetic_atom": 0.043, "easy_axis": "c", "direction_is_clear_of_the_k_point_error": true, "anisotropy_field_T": 1.1, "magnetic_hardness_parameter": 0.8, "bound_on_the_energy_product_kJ_per_m3": 142, "spin_magnetisation_T": 0.84, "orbital_moments_μB": {"spins along c": {"Sc1": -0.003, "Sc2": -0.005, "Sc3": -0.003, "Cr": -0.024, "Fe1": 0.05, "Fe2": 0.035, "Fe3": 0.045, "Fe4": 0.048}, "spins along a": {"Sc1": -0.001, "Sc2": -0.004, "Sc3": -0.005, "Cr": -0.024, "Fe1": 0.047, "Fe2": 0.045, "Fe3": 0.044, "Fe4": 0.042}}}, "structure": {"cell": {"a": 4.949, "c": 24.188}, "sites": [["Sc", "3a", 0, 0, 0], ["Sc", "3a", 0, 0, 0.1255], ["Sc", "3a", 0, 0, 0.5019], ["Cr", "3a", 0, 0, 0.6259], ["Fe", "3a", 0, 0, 0.3136], ["Fe", "3a", 0, 0, 0.8138], ["Fe", "9b", 0.1663, 0.8337, 0.898], ["Fe", "9b", 0.1661, 0.8339, 0.396]], "relaxed_in": "r²SCAN", "starting_structure": "a calculated one from the Alexandria database"}, "ground_state": {"method": "r²SCAN", "program": "dft", "energy_above_hull_meV_per_atom": 39, "magnetic_order": "ferrimagnetic"}, "notes_on_the_results": {"notes": ["In the calculated order, spins are parallel out to 2.50 Å, and opposed in all of the Cr–Fe4 pairs at 2.88 Å and in all of the Cr–Fe3 pairs at 2.88 Å. An element's sites are numbered as they come in the structure. The real crystal's pattern can be another.", "Spin–orbit coupling is added to the collinear state by second variation. In r²SCAN the spin moments within atomic spheres are Sc1 −0.51, Sc2 −0.67, Sc3 −0.62, Cr −3.69, Fe1 2.51, Fe2 2.56, Fe3 2.59, Fe4 2.52 μB. The magnetic atoms are taken to be those of Cr, Fe1, Fe2, Fe3 and Fe4.", "The easy axis is c. Spins at right angles to it, along a, cost 0.043 meV per magnetic atom more, so K = 0.361 MJ/m³, to within about 0.029 from the k-points and how they are summed.", "In meV per magnetic atom, the energy along a less that along c is made of +0.0362 from spin–orbit coupling in second variation with smearing, +0.0069 from removing the smearing and −0.0003 from the dipolar fields between the atoms (without a sample's shape). Half the change in each element's spin–orbit energy is Sc −0.0014, Cr +0.0013, Fe +0.0354. That splits what two elements cause together equally between them, and would add up to the first part if second order were exact.", "Orbital moments are means over a site's atoms, projected on orthogonalised (Löwdin) atomic orbitals, in second variation, and positive where parallel to the atom's spin.", "The dipolar part is summed over the spin density of the run without spin–orbit coupling. It leaves out each atom's field on itself, taking an atom to be all the points that lie nearest to it.", "In its projected form, r²SCAN sees the spin density only along the direction that is being tested, so a tilt of the spins away from that direction has no exchange field. Symmetry lets the spins cant when they lie along some of these directions. The projected form leaves out the energy of that canting, which can exceed the whole anisotropy, and reverse its sign.", "The finest k-mesh has 2,048 points. The directions' energies are summed on it by tetrahedra, which have no smearing but converge more slowly with the k-mesh. The density, the spin and orbital moments and the elements' shares have a Gaussian smearing of 0.1 eV. The PAW data and the cutoff, of 561 eV, are the defaults of the DFT code."]}, "run_times": {"this_property": ["r²SCAN single point (12 atoms, 256 k-points, spin-polarised): 63 s on 4 vCPUs (Intel Xeon).", "NumPy and SciPy, dipolar sum over the spin density: 9 s on 4 vCPUs (Intel Xeon).", "r²SCAN single point with force-theorem magnetic anisotropy, continued from the converged state (12 atoms, 256 k-points, 2,048-point k-mesh for the non-self-consistent bands, spin-polarised): 8.7 min on 4 vCPUs (Intel Xeon).", "Together these used 40 vCPU-minutes."]}}